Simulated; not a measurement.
{"formula": "BaZrS3", "space_group": "Pnma", "property": "point defect", "of": {"defect": "Cl on S's site", "site": ["S", "4c", 0.4951, 0.25, 0.5633]}, "method": {"name": "HSE06 supercell at one k-point, with the atoms held where r²SCAN+rVV10 left them after a search in PBEsol, and corrected for its size", "program": "VASP 6.6.1, with our DFT code for the band gap and the permittivities, and pydefect 0.10.1 for the correction", "known_error": "Twenty donors' levels were 0.13 eV from measured ones on average, but the eight deeper than 0.1 eV were 0.3 off and the worst 1.2."}, "notes": ["Only the nearest neighbours are listed, so longer bonds may be left out.", "A shallow level's depth isn't the hybrid's own, since the model takes its mass and permittivity from the study in r²SCAN.", "The remaining notes are on the crystal's structure and ground state.", "The gap in r²SCAN+rVV10 is typically 20 to 30% too narrow, by our tests."], "caution": "Some of these results are doubtful; see the notes after them.", "structure": {"cell": {"a": 7.098, "b": 9.993, "c": 7.011}, "sites": [["Ba", "4c", 0.0467, 0.25, 0.4902], ["Zr", "4a", 0, 0, 0], ["S", "4c", 0.4951, 0.25, 0.5633], ["S", "8d", 0.2105, 0.533, 0.7105]], "relaxed_in": "r²SCAN+rVV10", "starting_structure": "a calculated one from the Materials Project"}, "values": {"host_band_gap_eV": 1.81, "stable_charges": [1, 0], "transition_levels": [{"charges": "+1/0", "above_valence_band_eV": 1.81, "below_conduction_band_eV": 0.0, "kind": "shallow donor"}]}, "ground_state": {"method": "r²SCAN+rVV10", "program": "our DFT code", "energy_above_hull_meV_per_atom": 0, "magnetic_order": "none"}, "notes_on_the_results": {"notes": ["Charges from +1 to −1 were calculated, in a supercell of 60 atoms whose images lie 10.0 Å apart. There, at one mean-value k-point, away from Γ, VASP relaxed ten defect structures with PBEsol, and then, with r²SCAN+rVV10, the best at each charge that the defect held. A relaxation stops, often at its first step in the second functional, once it is predicted to gain under 4 meV more in the first or 8 meV in the second, and that gain is counted. One that runs out of steps may have up to 50 meV left. The size correction (after Kumagai and Oba) uses a static permittivity of 59 to 66 by axis. Of two sites it is on the one that is lowest at a charge of +1, by 0.02 eV in PBEsol. Its other charges were started only there, and on another site its levels may differ.", "VASP then ran HSE06 on two of the defect's structures and on the perfect cell, with the atoms held. Those are the states that were stable in r²SCAN or might become so, and the hybrid hasn't tested any other charge. The valence-band top is the perfect cell's highest level, moved by r²SCAN's step from its k-point to the true top, and the gap of 1.8 eV is HSE06's by our DFT code.", "As the Fermi level rises through the gap, the defect's charge goes from +1 to 0. (+1/0) is shallow: no deeper state of its electron was found, and a hydrogen-like model with a calculated band mass of 0.36 free-electron masses binds it by under 0.01 eV. No negative state was found to be stable in the gap.", "Counting from the valence-band top, the study from r²SCAN+rVV10's energies, in the same gap, has (+1/0) shallow, under 0.01 eV from the conduction-band bottom by a hydrogen-like model.", "At a charge of +1, it has 2 Zr at 2.68 Å and 2 Ba at 3.17 to 3.29 Å, where S had 2 Zr at 2.54 Å and 2 Ba at 3.15 to 3.22 Å.", "At a charge of −1 the extra electrons spread widely from each of the search's usual starting structures that settled in PBEsol, whose conduction band lies too low. So three distorted starting structures were relaxed again at a k-point where that band lies 0.60 eV higher. None gave a settled structure with those electrons localised in the gap. A DX centre isn't ruled out."]}, "run_times": {"this_property": ["Our DFT code, r²SCAN single point, 2 runs (20 atoms): 14 s (24 k-points) and 29 s (90 k-points) on 4 vCPUs (Intel Xeon 6975P-C).", "Our DFT code, r²SCAN single point with band energies, 4 runs (20 atoms): from 12 s (32 k-points, bands at 4 k-points) to 36 s (24 k-points, bands at 57 k-points) on 4 vCPUs, summing to 1.8 min.", "Our DFT code, HSE06 single point with band energies (20 atoms, 32 k-points, bands at 4 k-points): 2.2 min on 32 vCPUs (AMD EPYC).", "Our DFT code, r²SCAN DFPT Γ-point phonons, permittivity and Born charges with their ground state (20 atoms, 72 k-points, further k-points of its own for the field's response): 2.7 min on 16 vCPUs (AMD EPYC).", "pydefect, finite-size charge corrections, 11 runs: 2 to 4 s each on 4 vCPUs (AMD EPYC), summing to 39 s.", "Its runs, timed or not, include those on the perfect crystal, and the semilocal search for the defect's structures."]}}